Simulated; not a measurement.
{"formula": "Ga8As7P", "space_group": "F-43m", "property": "point defect", "of": {"defect": "Si on Ga's site", "site": ["Ga", "16e", 0.1251, 0.1251, 0.1251]}, "method": {"name": "r²SCAN supercell at one k-point, searched from several starting structures in PBEsol, corrected for its size, and set against HSE06's band edges", "program": "VASP 6.6.1, with our DFT code for the band edges and the permittivity, and pydefect 0.10.1 for the correction", "known_error": "Twenty donors' levels were 0.15 eV from measured ones on average, but the seven deeper than 0.1 eV were 0.4 off and the worst 1.4; formation energies were 0.5 eV off for Schottky and Frenkel pairs, nearly all in halides, and a like calculation of neutral oxygen vacancies was 0.8 eV off."}, "notes": ["A DX centre isn't ruled out, since the search has missed that deep state of charge −1 in other such donors. Only the nearest neighbours are listed, so longer bonds may be left out.", "The remaining notes are on the crystal's structure and ground state.", "The gap in r²SCAN is typically 20 to 30% too narrow, by our tests."], "caution": "Some of these results are doubtful; see the notes after them.", "structure": {"cell": {"a": 11.278}, "sites": [["Ga", "16e", 0.1251, 0.1251, 0.1251], ["Ga", "16e", 0.6227, 0.6227, 0.6227], ["As", "4a", 0, 0, 0], ["As", "24g", -0.0001, 0.25, 0.25], ["P", "4b", 0.5, 0.5, 0.5]], "relaxed_in": "r²SCAN", "starting_structure": "an ordered model of a disordered alloy, made by putting other elements into a structure from the Materials Project or the Crystallography Open Database and relaxing it with the learned potential PET-OMat"}, "values": {"host_band_gap_eV": 1.49, "stable_charges": [1, 0], "transition_levels": [{"charges": "+1/0", "above_valence_band_eV": 1.48, "below_conduction_band_eV": 0.01, "kind": "shallow donor"}], "formation_energy_with_fermi_level_at_valence_band_top_eV": {"+1": -0.42, "0": 1.07, "-1": 3.26}, "formation_energy_with_fermi_level_in_mid_gap_eV": 0.33, "growth_for_these_energies": {"favours_the_defect": "most", "chemical_potentials_from_elements_at_0_K_eV": {"Si": 0.0, "Ga": -0.66}, "in_equilibrium_with": ["solid GaP from the Materials Project", "solid SiAs (structure by analogy)"]}}, "ground_state": {"method": "r²SCAN", "program": "our DFT code", "energy_above_hull_meV_per_atom": 3, "magnetic_order": "none"}, "notes_on_the_results": {"notes": ["Charges from +1 to −1 were calculated, in a supercell of 64 atoms whose images lie 11.3 Å apart. There, at one mean-value k-point, away from Γ, VASP relaxed ten defect structures with PBEsol, and then, with r²SCAN, the best at each charge that the defect held. A relaxation stops, often at its first step in the second functional, once it is predicted to gain under 4 meV more in the first or 8 meV in the second, and that gain is counted. One that runs out of steps may have up to 50 meV left. The size correction (after Kumagai and Oba) uses a static permittivity of 13.2. Of two sites it is on the one that is lowest at a charge of +1, by 0.10 eV in PBEsol. Its other charges were started only there, and on another site its levels may differ.", "Aligned by the mean electrostatic potential, HSE06's valence-band top lies 0.17 eV below r²SCAN's, and its conduction-band bottom 0.24 eV above r²SCAN's, whose gap is 1.08 eV with the supercell's settings. Unless it is said below, a deep level stays put while those edges move, so its depth changes by that edge's shift.", "The level (+1/0) is shallow: no deeper state of its electron was found by a search that began in PBEsol, and a hydrogen-like model with a calculated band mass of 0.085 free-electron masses binds it by under 0.01 eV. No negative state was found to be stable in the gap (though the crossing (+1/−1) lies only 0.35 eV inside the conduction band).", "At a charge of +1, it has 4 As at 2.39 Å, where Ga had 4 As at 2.44 Å.", "At a charge of −1 it or the atoms near it can rearrange, but the best such structure that was found misses being stable by 0.70 eV where it comes nearest: it has 3 As at 2.40 Å, where Ga had 4 As at 2.44 Å, and lies 1.4 Å off the site.", "These energies put the crystal 3 meV per atom above its competing phases of other formulas, which is within the functional's error, so it is taken as level with them, which narrows the chemical potentials' range or fixes them.", "With the Fermi level less than 0.42 eV above the valence-band top its energy is below zero, so it would form until it had pushed the Fermi level back."]}, "run_times": {"this_property": ["Our DFT code, r²SCAN single point (16 atoms, 3×3×3 k-mesh): 8 s on 4 vCPUs (AMD EPYC).", "Our DFT code, HSE06 single point (16 atoms, 4×4×4 k-mesh): 50 s on 16 vCPUs (AMD EPYC).", "Our DFT code, r²SCAN single point with band energies (16 atoms, 4×4×4 k-mesh, bands at 4 k-points): 12 s on 4 vCPUs (AMD EPYC).", "Our DFT code, r²SCAN DFPT Γ-point phonons, permittivity and Born charges with their ground state (16 atoms, 4×4×4 k-mesh, 7×7×7 k-mesh for the density and further k-points of its own for the field's response): 97 s on 16 vCPUs (AMD EPYC).", "pydefect, finite-size charge corrections, 9 runs: 2 to 3 s each on 4 vCPUs, summing to 19 s.", "Its runs, timed or not, include those on the perfect crystal, and any on an element, but not those behind its hull of competing phases."]}}